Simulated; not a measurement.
{"formula": "Li3Mn(HPO4)(PO4)", "space_group": "P2_1", "property": "magnetic ground state among collinear orders", "method": {"name": "r²SCAN+U (U = 1.7 eV on Mn)", "program": "dft", "known_error": "On oxides and halides with a U in our tests, it told rightly whether a magnet has a net moment or is an antiferromagnet in 158 of 184, missed measured ordered moments by 0.3 μB on average, and gave an order to 10 of 11 that really have none. Its competing phases and elements may have used any of our builds. Put on one zero, their energies agreed within 0.13 meV per atom in nine of ten, but about one magnetic run in fifty ended in another state."}, "notes": ["The moments are spins alone, and a site's is that within a sphere whose radius is about 0.4 of its atom's shortest bond.", "In our tests on oxides of divalent Mn or Ni, the gap in r²SCAN with a U was mostly too narrow, by up to 1.8 eV."], "caution": "Some of these results are doubtful; see the notes after them.", "values": {"magnetic_order": "antiferromagnetic", "kind_of_order_is_decided_in_this_method": true, "net_moment_μB_per_formula_unit": 0.0, "site_moments_μB": {"Mn": [4.26, -4.26]}, "list_of_orders": [{"order": "the ground state's order (spins opposed in none of the Mn–Mn pairs at 4.98 Å, all at 5.62 Å and all at 5.92 Å)", "energy_meV_per_magnetic_atom": -0.6}, {"order": "spins opposed in none of the Mn–Mn pairs at 4.98 Å, none at 5.62 Å and all at 5.92 Å", "energy_meV_per_magnetic_atom": -0.6}, {"order": "spins opposed in all of the Mn–Mn pairs at 4.98 Å, none at 5.62 Å and all at 5.92 Å", "energy_meV_per_magnetic_atom": -0.3}, {"order": "spins opposed in none of the Mn–Mn pairs at 4.98 Å, half at 5.62 Å and half at 5.92 Å", "energy_meV_per_magnetic_atom": -0.3}, {"order": "parallel spins", "energy_meV_per_magnetic_atom": 0}]}, "structure": {"cell": {"a": 4.985, "b": 8.357, "c": 7.514, "beta": 104.05}, "sites": [["Li", "2a", 0.0653, 0, 0.3058], ["Li", "2a", 0.137, 0.1553, 0.6223], ["Li", "2a", 0.3935, 0.4812, 0.9733], ["Mn", "2a", 0.2355, 0.8084, 0.7366], ["H", "2a", 0.3204, 0.8278, 0.2242], ["P", "2a", 0.1231, 0.1808, 0.9696], ["P", "2a", 0.3774, 0.4463, 0.5384], ["O", "2a", 0.0312, 0.7832, 0.1951], ["O", "2a", 0.0767, 0.6305, 0.9115], ["O", "2a", 0.1843, 0.3167, 0.4399], ["O", "2a", 0.2102, 0.5957, 0.5582], ["O", "2a", 0.2344, 0.0337, 0.8853], ["O", "2a", 0.3645, 0.2767, 0.0862], ["O", "2a", 0.3691, 0.9746, 0.538], ["O", "2a", 0.4944, 0.3904, 0.7466]], "relaxed_in": "r²SCAN+U (U = 1.7 eV on Mn)", "starting_structure": "a calculated one from the Alexandria database"}, "ground_state": {"method": "r²SCAN+U", "program": "dft", "energy_above_hull_meV_per_atom": 34}, "notes_on_the_results": {"notes": ["By their coarse meshes of k-points, the list's energies can be several meV off.", "The lowest orders that were compared lie within 1 meV per magnetic atom of each other, so in this method the crystal would order only below about 10 K, if at all, unless other pairs of spins couple more strongly.", "Spins are parallel out to 4.98 Å, and opposed in all of the Mn–Mn pairs at 5.62 Å and in all at 5.92 Å. The spins form alternating (010) layers, 4.2 Å apart.", "This is the lowest state found from ten collinear starts. The list's distances and energies, per Mn, are from rougher runs with fewer k-points, on the structure relaxed from parallel spins. With the full k-points, and relaxed only where that promised a gain, this state lies 0.6 meV per Mn below parallel spins. Relaxing this order promised next to no gain, so its structure is the one to which the parallel start relaxed. The list leaves out further states, from −0.2 up."]}}